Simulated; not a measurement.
{"formula": "K3Eu(PO4)2", "space_group": "P2_1/m", "property": "Bader charges", "method": {"name": "r²SCAN, with Bader's analysis of the density", "program": "our DFT code", "known_error": "In our tests on over 100 crystals, our DFT code's and VASP's mean charges of an element differed by 0.01 e in the median, and by about 0.3 e at most, in perchlorates, where our DFT code's match a calculation with all the electrons."}, "notes": ["A Bader charge is not an oxidation state: in a salt it's usually smaller, and in an alloy it also counts how the atoms share the space.", "Our own script averages the atoms' charges, and gives any maximum of the density on a bond between two like atoms of a non-metal or metalloid to those atoms.", "The remaining notes are on the crystal's structure and ground state.", "r²SCAN puts Eu's filled 4f levels too high, which narrows the gap of a compound of divalent Eu or closes it, and its volume can be 5% too small. It also binds trivalent Eu too weakly, by about 0.6 eV for each Eu atom beyond its usual error, in our test against measurement.", "Beside the open 4f shell of trivalent Ce, Eu or Yb, the gap in r²SCAN usually opens at the 4f levels, and was 4 to 8 times too narrow in our tests on five oxides.", "r²SCAN can choose the wrong magnetic order, or give one to a crystal that really has none."], "caution": "The crystal's structure or ground state is in some doubt; see the notes after the results.", "values": {"mean_charges_e": {"K": 0.87, "Eu": 2.2, "P": 3.85, "O": -1.56}, "mean_basin_volumes_Å3": {"K": 18.1, "Eu": 15.0, "P": 2.8, "O": 15.5}}, "structure": {"cell": {"a": 7.391, "b": 5.668, "c": 9.479, "beta": 90.76}, "sites": [["K", "2e", 0.0071, 0.25, 0.1907], ["K", "2e", 0.3014, 0.25, 0.9177], ["K", "2e", 0.8632, 0.25, 0.5908], ["Eu", "2e", 0.5076, 0.25, 0.2896], ["P", "2e", 0.3095, 0.25, 0.5727], ["P", "2e", 0.7346, 0.25, 0.9115], ["O", "2e", 0.2154, 0.25, 0.4259], ["O", "2e", 0.5143, 0.25, 0.5455], ["O", "2e", 0.6754, 0.25, 0.0676], ["O", "2e", 0.9401, 0.25, 0.8993], ["O", "4f", 0.2553, 0.028, 0.6569], ["O", "4f", 0.3443, 0.5275, 0.162]], "relaxed_in": "r²SCAN", "starting_structure": "a measured one from the Crystallography Open Database"}, "ground_state": {"method": "r²SCAN", "program": "our DFT code", "energy_above_hull_meV_per_atom": 0, "magnetic_order": "ferromagnetic", "kind_of_order_is_decided_in_this_method": false}, "notes_on_the_results": {"notes": ["The remaining notes are on the crystal's structure and ground state.", "Learned potentials relaxed some other structures of this formula and put them higher, and DFT didn't calculate them, so one may still be lower.", "Its Eu has a moment of about 6 μB, which marks it as trivalent, or nearly so. The real trivalent ion has no moment in its ground state, since its orbital moment, which is left out here, cancels its spin. r²SCAN also puts its one empty majority-spin 4f level at or just above the Fermi level, which closes any real gap or makes it far too narrow.", "The magnetic order is undecided, since the lowest states are too close to rank with confidence."]}, "run_times": {"this_property": ["Our DFT code, r²SCAN single point with Bader charges (28 atoms, 96 k-points, spin-polarised): 82 s on 16 vCPUs (AMD EPYC)."]}}